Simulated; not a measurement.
{"material": "amorphous SiO₂/largely crystalline HfO₂ with an oxide layer of 50% Ge and 50% Sr, at 3.6×10¹⁴ cations/cm²", "family": "thinner and thicker dipole layers between amorphous silica and largely crystalline hafnia", "design": {"dopant": "Sr", "codopant": "Ge", "share": 50, "cations": 4}, "added_cations_1e14_per_cm2": {"Ge": 1.81, "Sr": 1.81}, "method": "Learned potentials made this structure. NEP89 quenched the two films, and PET-MAD relaxed them, and then, with every mass set to 25 u, melted the middle of the stack at 5000 K, held it at 3200 K for 4.5 ps, cooled it to 1400 K in 9 ps and then to 100 K, and relaxed it. r²SCAN at 500 eV (PAW, Γ point, dipole correction) then relaxed it for up to 12 steps, towards 0.12 eV/Å. Atoms tagged 0 stayed where the potentials put them, and those tagged 2 moved as one body. The undoped stacks' and crystalline oxides' values were calculated beforehand in the DFT code, with the same PAW files. A threshold shift is the vacuum step of a blank, which is the same stack with a layer of HfO₂, less this stack's. The blank's layer has as many cations as this one. What HSE06 adds to the blank is taken from a blank with eight. No cell was tested for whether bonds still join the silica to the hafnia.", "check_against_measurements": "At this dose the method failed its check. With La, Al and Y, mean shifts from the blank were 0.165 V off, where predicting no shift gives 0.166, though the three came out in the measured order. From the stack with no layer, which wasn't the check's zero, they were 0.05 V off. The measured values were interpolated or scaled from other doses, and the other elements and quantities are unchecked at this one. No measured shift was compared for Ge. Measured with Sr alone, in other stacks: the most negative of five caps of unknown dose (Kirsch et al., Applied Physics Letters, 2008), whose shifts were 0.25 to 0.6 V in size (Sivasubramani et al., VLSI Symposium 2007).", "limits": "There is no silicon channel, gate metal or fixed charge, and the layer was put at the interface by hand. The potentials have no explicit long-range electrostatics. PET-MAD's energies favour large dipoles more than r²SCAN's do, so it probably exaggerates differences between layers. The slab's free faces can set its gap. The melt's height is fixed by an assumed volume for each oxide, which the added thickness mostly repeats.", "note": "This is one small glass. Its step scatters from glass to glass by 0.6 to 1.2 V, depending on the layer, so only the mean of many is a prediction. A state's shares are as the DFT code divides it among the atoms, and another division would give other shares.", "zero_of_the_shifts": "The blank only adds HfO₂ to HfO₂, which should shift nothing, yet its vacuum step lies 0.21 ± 0.05 V from that of the stack with no layer, for an unknown cause. So the zero of these shifts is unsure by about that much, and those from the blank were mostly more negative than the measured ones.", "threshold_shift_of_all_cells_V": {"mean": -0.44, "standard_error": 0.072, "cells": 128, "mean_from_the_stack_with_no_layer": -0.226}, "r2SCAN": {"vacuum_step_hafnia_less_silica_eV": -1.095, "slab_gap_eV": 3.652, "highest_filled_state_shares": {"Si": 0.04, "O": 0.94, "Hf": 0.0, "Ge": 0.0, "Sr": 0.01}, "lowest_empty_state_shares": {"Si": 0.12, "O": 0.55, "Hf": 0.04, "Ge": 0.27, "Sr": 0.02}, "threshold_shift_V": -0.086, "largest_force_left_eV_per_angstrom": 0.081, "dopants": {"Ge": {"effective_coordination_number": 4.33, "oxygen_bond_angstrom": 1.813, "share_of_its_oxygens_on_Si": 0.67, "share_of_its_oxygens_on_Hf": 0.44}, "Sr": {"effective_coordination_number": 4.68, "oxygen_bond_angstrom": 2.549, "share_of_its_oxygens_on_Si": 0.6, "share_of_its_oxygens_on_Hf": 0.5}}, "Si_O_Si_bridges": 42, "oxygens_on_one_Si": 12, "O_O_bonds": 0}, "structure_from_the_learned_potentials": {"cell_angstrom": [10.5, 10.5, 28.0], "elements": "Si Si O O O Si O Si Si O O Si O O Si O O O O O O Si O O Si Si Si Si O O O Si O O O O Si O Si O O O O O Si O O O Si O O Si O Si O O Si O O O Si O Si O O O O O Si O Si O O O O Hf O Hf O Hf O O Hf O Hf Hf O O Hf O O O Hf O Hf O Hf O O O Hf O Hf O Hf Hf O Hf O O O O O O O O O O O O Hf O O O O Hf Hf O O Hf O O O Hf Hf Hf O Hf O O Hf O O O O O O Ge Ge Sr O O Sr O", "tags": "0110110001000111101101101011110110011101111111001001001110100000110001002121111122221222211212122111112211122121112121212212121212222122211122111111111111", "positions_angstrom": [[5.265, 9.789, 6.281], [7.542, 5.747, 9.252], [2.196, 6.981, 19.054], [4.364, 3.748, 6.686], [8.497, 5.106, 10.374], [1.873, 5.099, 13.594], [2.082, 4.79, 7.337], [4.171, 7.804, 8.295], [0.012, 1.104, 7.008], [3.941, 9.833, 11.932], [4.382, 6.175, 8.014], [0.307, 8.926, 6.017], [2.952, 1.602, 7.491], [1.022, 3.795, 14.017], [9.628, 7.875, 11.242], [8.017, 3.106, 12.989], [6.911, 5.474, 12.527], [5.263, 8.869, 7.659], [10.317, 3.889, 11.712], [10.076, 9.351, 11.849], [6.665, 4.502, 8.807], [5.012, 8.928, 11.055], [1.789, 2.926, 9.239], [0.81, 10.486, 6.12], [0.323, 10.42, 12.878], [8.231, 9.89, 6.254], [0.685, 7.837, 14.554], [6.825, 6.915, 11.733], [2.742, 4.67, 12.272], [1.638, 0.496, 12.206], [0.596, 0.721, 8.506], [6.756, 3.836, 12.347], [3.098, 5.433, 14.657], [3.448, 6.298, 5.646], [4.139, 8.991, 5.355], [8.291, 7.538, 12.142], [3.056, 0.598, 11.498], [6.688, 3.01, 10.904], [2.056, 1.378, 8.824], [5.533, 7.766, 12.158], [9.198, 8.376, 9.796], [0.681, 9.393, 14.057], [6.645, 6.758, 10.134], [7.468, 7.403, 16.986], [10.087, 4.92, 10.477], [3.603, 2.074, 11.855], [1.498, 8.148, 5.226], [10.365, 4.466, 8.813], [7.007, 0.888, 15.623], [6.758, 9.815, 5.595], [2.825, 8.132, 7.436], [5.743, 3.505, 9.659], [8.307, 6.558, 8.106], [2.994, 7.885, 5.829], [4.147, 8.135, 9.877], [2.851, 0.509, 9.894], [3.942, 3.653, 11.896], [8.932, 0.849, 6.645], [0.99, 6.522, 13.572], [9.318, 9.075, 5.328], [3.603, 5.219, 6.906], [0.397, 2.699, 6.898], [4.455, 2.186, 7.293], [5.073, 0.924, 6.456], [4.467, 4.155, 10.424], [0.024, 6.507, 10.944], [5.297, 2.321, 8.692], [10.45, 8.149, 7.435], [1.056, 3.74, 8.007], [6.236, 9.813, 10.638], [9.045, 8.014, 8.265], [8.076, 9.159, 7.687], [2.126, 5.583, 22.714], [6.699, 10.122, 16.753], [9.122, 5.583, 22.711], [9.348, 8.269, 17.311], [7.301, 4.46, 17.033], [3.897, 5.78, 18.704], [9.718, 7.642, 15.228], [7.451, 0.592, 18.597], [9.115, 2.774, 22.77], [2.121, 0.333, 22.72], [0.373, 1.625, 22.348], [0.377, 0.371, 20.765], [9.291, 3.212, 17.152], [9.129, 9.462, 21.251], [9.127, 0.334, 22.722], [0.372, 3.098, 20.962], [3.874, 6.873, 22.347], [7.355, 0.28, 14.233], [5.62, 4.473, 19.088], [5.624, 8.023, 22.774], [7.377, 5.813, 18.607], [5.62, 0.333, 22.707], [2.103, 8.446, 17.617], [7.382, 0.366, 20.764], [2.125, 4.211, 21.243], [9.136, 1.785, 18.878], [2.154, 4.438, 19.136], [2.089, 1.731, 18.984], [5.448, 3.201, 17.244], [5.681, 9.709, 19.07], [9.119, 4.208, 21.245], [7.36, 5.619, 20.765], [0.404, 5.775, 18.698], [3.914, 0.574, 18.616], [9.223, 3.675, 15.094], [5.617, 4.213, 21.247], [2.126, 2.775, 22.771], [9.131, 6.943, 18.837], [2.124, 8.025, 22.773], [0.431, 9.67, 17.192], [3.837, 9.61, 17.204], [8.128, 1.509, 16.7], [7.378, 8.344, 20.962], [0.468, 1.979, 17.031], [5.619, 5.581, 22.725], [8.978, 9.668, 18.891], [3.862, 0.364, 20.759], [9.11, 4.451, 18.992], [5.625, 9.454, 21.244], [5.617, 2.773, 22.771], [2.134, 9.763, 19.144], [3.875, 8.34, 20.954], [5.271, 7.533, 15.225], [3.869, 1.624, 22.341], [2.108, 3.136, 17.538], [3.871, 3.087, 20.946], [3.706, 7.089, 17.096], [7.373, 6.872, 22.349], [0.377, 8.344, 20.952], [0.378, 5.62, 20.76], [7.367, 3.093, 20.952], [0.339, 0.647, 18.612], [0.377, 6.877, 22.343], [2.126, 9.461, 21.245], [3.878, 5.616, 20.763], [5.576, 8.428, 17.245], [3.728, 1.961, 17.12], [0.52, 7.171, 17.27], [7.37, 1.627, 22.343], [9.129, 8.023, 22.774], [0.49, 4.471, 17.167], [5.761, 1.77, 18.631], [2.152, 7.955, 15.366], [5.232, 3.692, 12.923], [5.628, 6.982, 18.702], [3.652, 6.933, 15.316], [9.866, 3.155, 13.47], [7.623, 0.623, 11.971], [3.828, 4.452, 17.147], [5.948, 2.121, 15.651], [7.867, 5.944, 14.963], [9.957, 1.293, 13.19]]}, "structure_after_r2SCAN": {"cell_angstrom": [10.5, 10.5, 28.0], "elements": "Si Si O O O Si O Si Si O O Si O O Si O O O O O O Si O O Si Si Si Si O O O Si O O O O Si O Si O O O O O Si O O O Si O O Si O Si O O Si O O O Si O Si O O O O O Si O Si O O O O Hf O Hf O Hf O O Hf O Hf Hf O O Hf O O O Hf O Hf O Hf O O O Hf O Hf O Hf Hf O Hf O O O O O O O O O O O O Hf O O O O Hf Hf O O Hf O O O Hf Hf Hf O Hf O O Hf O O O O O O Ge Ge Sr O O Sr O", "tags": "0110110001000111101101101011110110011101111111001001001110100000110001002121111122221222211212122111112211122121112121212212121212222122211122111111111111", "positions_angstrom": [[5.265, 9.789, 6.281], [7.561, 5.731, 9.257], [2.515, 6.274, 19.089], [4.364, 3.748, 6.686], [8.506, 5.058, 10.368], [2.003, 4.911, 13.569], [2.082, 4.79, 7.337], [4.171, 7.804, 8.295], [0.012, 1.104, 7.008], [4.083, 9.832, 11.891], [4.382, 6.175, 8.014], [0.307, 8.926, 6.017], [2.952, 1.602, 7.491], [1.107, 3.615, 13.874], [9.663, 7.741, 11.25], [8.086, 3.064, 13.081], [6.92, 5.363, 12.517], [5.263, 8.869, 7.659], [10.3, 3.707, 11.649], [10.185, 9.139, 11.928], [6.665, 4.502, 8.807], [5.096, 8.854, 11.047], [1.795, 2.926, 9.234], [0.81, 10.486, 6.12], [0.44, 10.184, 12.942], [8.231, 9.89, 6.254], [0.938, 7.602, 14.604], [6.836, 6.828, 11.763], [2.869, 4.603, 12.232], [1.73, 0.29, 12.251], [0.596, 0.721, 8.506], [6.838, 3.725, 12.328], [3.199, 5.056, 14.697], [3.448, 6.298, 5.646], [4.139, 8.991, 5.355], [8.313, 7.43, 12.128], [3.099, 0.521, 11.486], [6.806, 2.922, 10.878], [2.056, 1.378, 8.824], [5.534, 7.679, 12.171], [9.265, 8.304, 9.808], [0.881, 9.162, 14.119], [6.651, 6.705, 10.158], [7.781, 6.7, 17.032], [10.091, 4.817, 10.483], [3.584, 2.012, 11.845], [1.498, 8.148, 5.226], [10.365, 4.466, 8.813], [7.374, 0.2, 15.671], [6.758, 9.815, 5.595], [2.825, 8.132, 7.436], [5.829, 3.454, 9.668], [8.307, 6.558, 8.106], [2.994, 7.885, 5.829], [4.17, 8.122, 9.874], [2.837, 0.487, 9.888], [4.037, 3.548, 11.9], [8.932, 0.849, 6.645], [1.215, 6.36, 13.538], [9.318, 9.075, 5.328], [3.603, 5.219, 6.906], [0.397, 2.699, 6.898], [4.455, 2.186, 7.293], [5.073, 0.924, 6.456], [4.579, 4.096, 10.462], [0.053, 6.372, 10.977], [5.297, 2.321, 8.692], [10.45, 8.149, 7.435], [1.056, 3.74, 8.007], [6.382, 9.654, 10.634], [9.045, 8.014, 8.265], [8.076, 9.159, 7.687], [2.462, 4.844, 22.749], [7.086, 9.426, 16.792], [9.457, 4.844, 22.746], [9.655, 7.602, 17.385], [7.591, 3.774, 17.073], [4.21, 5.075, 18.718], [10.0, 7.282, 15.292], [7.796, -0.088, 18.651], [9.45, 2.035, 22.805], [2.456, -0.406, 22.755], [0.708, 0.886, 22.383], [0.712, -0.368, 20.8], [9.613, 2.564, 17.171], [9.464, 8.723, 21.286], [9.462, -0.404, 22.757], [0.708, 2.359, 20.997], [4.209, 6.134, 22.382], [7.76, -0.36, 14.267], [5.935, 3.754, 19.124], [5.959, 7.284, 22.809], [7.689, 5.102, 18.646], [5.955, -0.406, 22.742], [2.406, 7.768, 17.682], [7.717, -0.373, 20.799], [2.46, 3.472, 21.278], [9.459, 1.094, 18.942], [2.492, 3.726, 19.167], [2.416, 1.036, 19.026], [5.78, 2.497, 17.28], [6.028, 8.987, 19.101], [9.455, 3.47, 21.28], [7.695, 4.88, 20.799], [0.73, 5.087, 18.725], [4.241, -0.118, 18.668], [9.473, 3.165, 15.156], [5.952, 3.474, 21.282], [2.462, 2.036, 22.806], [9.448, 6.226, 18.878], [2.459, 7.286, 22.808], [0.748, 9.002, 17.27], [4.166, 8.927, 17.272], [8.48, 0.843, 16.744], [7.714, 7.605, 20.997], [0.784, 1.304, 17.076], [5.954, 4.842, 22.76], [9.305, 8.968, 18.96], [4.197, -0.375, 20.794], [9.433, 3.739, 19.006], [5.96, 8.716, 21.278], [5.952, 2.034, 22.806], [2.469, 9.067, 19.199], [4.21, 7.601, 20.989], [5.541, 7.022, 15.23], [4.204, 0.885, 22.375], [2.44, 2.436, 17.58], [4.206, 2.348, 20.981], [3.984, 6.421, 17.095], [7.708, 6.134, 22.384], [0.712, 7.605, 20.987], [0.714, 4.882, 20.794], [7.702, 2.354, 20.987], [0.66, -0.023, 18.669], [0.712, 6.138, 22.377], [2.461, 8.722, 21.28], [4.214, 4.878, 20.798], [5.908, 7.763, 17.314], [4.057, 1.259, 17.178], [0.825, 6.49, 17.288], [7.705, 0.888, 22.378], [9.464, 7.284, 22.809], [0.834, 3.789, 17.198], [6.097, 1.053, 18.668], [2.427, 7.607, 15.413], [5.332, 3.491, 12.922], [5.927, 6.267, 18.72], [3.897, 6.504, 15.324], [9.993, 2.896, 13.441], [7.705, 0.398, 12.08], [4.166, 3.758, 17.154], [6.27, 1.394, 15.695], [8.104, 5.401, 14.972], [10.048, 1.069, 13.174]]}, "run_times": ["melt and quench of 2 cells with the learned potential PET-MAD, 64 runs (154 atoms): 1,842 to 5,367 s each on 4 vCPUs (AMD EPYC, Intel Xeon).", "r²SCAN relaxation, 128 runs (154 atoms): 109 to 813 s each on 16 vCPUs (AMD EPYC, Intel Xeon).", "HSE06 single point, 4 runs (154 atoms): 447 to 645 s each on 16 vCPUs (AMD EPYC)."]}